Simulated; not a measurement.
{"material": "amorphous SiO₂/largely crystalline HfO₂ with an oxide layer of 75% Sn and 25% La", "family": "dipole layers between amorphous silica and largely crystalline hafnia", "design": {"dopant": "Sn", "codopant": "La", "share": 25}, "added_cations_1e14_per_cm2": {"La": 1.81, "Sn": 5.44}, "method": "Learned potentials made this structure. NEP89 quenched the two films, and PET-MAD relaxed them, and then, with every mass set to 25 u, melted the middle of the stack at 5000 K, held it at 3200 K for 4.5 ps, cooled it to 1400 K in 9 ps and then to 100 K, and relaxed it. r²SCAN at 500 eV (PAW, Γ point, dipole correction) then relaxed it for up to 12 steps, towards 0.12 eV/Å. Atoms tagged 0 stayed where the potentials put them, and those tagged 2 moved as one body. The undoped stacks' and crystalline oxides' values were calculated beforehand in the DFT code, with the same PAW files. A threshold shift is the vacuum step of a blank, which is the same stack with a layer of HfO₂, less this stack's.", "check_against_measurements": "This method missed its check: for six elements, differences between mean shifts were 0.32 V off, where 0.25 was allowed and predicting no change gives 0.44. That supports a large change's direction, and not its size. The other quantities are unchecked. No measured shift was compared for Sn.", "limits": "There is no silicon channel, gate metal or fixed charge, and the layer was put at the interface by hand. The potentials have no explicit long-range electrostatics. PET-MAD's energies favour large dipoles more than r²SCAN's do, so it probably exaggerates differences between layers. The slab's free faces can set its gap. The melt's height is fixed by an assumed volume for each oxide, which the added thickness mostly repeats.", "note": "This is one small glass. Its step scatters from glass to glass by 0.6 to 1.2 V, depending on the layer, so only the mean of many is a prediction. A state's shares are as the DFT code divides it among the atoms, and another division would give other shares.", "zero_of_the_shifts": "The blank only adds HfO₂ to HfO₂, which should shift nothing, yet its vacuum step lies 0.26 ± 0.05 V from that of the stack with no layer, for an unknown cause. So the zero of these shifts is unsure by about that much, and those from the blank were mostly more negative than the measured ones. This layer's mean shift is negative from the blank and positive from the stack with no layer, so the calculation doesn't show which way it moves a threshold.", "threshold_shift_of_all_cells_V": {"mean": -0.218, "standard_error": 0.074, "cells": 124, "mean_from_the_stack_with_no_layer": 0.048}, "r2SCAN": {"vacuum_step_hafnia_less_silica_eV": -1.546, "slab_gap_eV": 3.754, "highest_filled_state_shares": {"O": 0.96, "Si": 0.02, "Hf": 0.01, "La": 0.0, "Sn": 0.01}, "lowest_empty_state_shares": {"O": 0.58, "Si": 0.04, "Hf": 0.04, "La": 0.03, "Sn": 0.31}, "threshold_shift_V": 0.128, "largest_force_left_eV_per_angstrom": 0.085, "dopants": {"La": {"effective_coordination_number": 5.68, "oxygen_bond_angstrom": 2.481, "share_of_its_oxygens_on_Si": 0.45, "share_of_its_oxygens_on_Hf": 0.36}, "Sn": {"effective_coordination_number": 5.08, "oxygen_bond_angstrom": 2.025, "share_of_its_oxygens_on_Si": 0.7, "share_of_its_oxygens_on_Hf": 0.26}}, "Si_O_Si_bridges": 37, "oxygens_on_one_Si": 22, "O_O_bonds": 0}, "structure_from_the_learned_potentials": {"cell_angstrom": [10.5, 10.5, 30.0], "elements": "O O O O O O Si O O O O O Si Si O O Si O O Si O O Si Si O O O Si O Si Si O O O O O Si O O O Si O O Si Si Si O Si Si Si Si Si O O Si Si O O O O O Si O O Si O O O O O O O Hf O Hf Hf O Hf Hf Hf O Hf O O O O O O O Hf Hf O Hf Hf O O O O Hf O O O Hf O O O O Hf O O O O O Hf O O O Hf Hf Hf O Hf O O O Hf Hf O O O O O O O O O O Hf Hf O O O Hf O O O O O O O O O O O La Sn Sn O Sn O O O O Sn Sn La Sn", "tags": "11011101000011110100001111110101011001101010001011111001111110011000000121112121222212212121211121221121211211122111211112222122112212222121112211111111111111111111111", "positions_angstrom": [[7.901, 2.238, 14.447], [1.79, 8.45, 12.156], [5.738, 10.232, 6.541], [1.937, 6.878, 14.236], [3.705, 5.125, 12.909], [5.294, 6.478, 14.435], [6.43, 6.566, 7.77], [1.572, 4.204, 11.592], [1.25, 0.537, 7.654], [0.655, 1.933, 5.534], [3.642, 8.702, 6.98], [6.142, 5.999, 9.291], [4.568, 1.526, 12.104], [4.835, 6.361, 10.192], [10.053, 1.373, 9.322], [5.705, 3.823, 14.159], [0.728, 7.141, 8.171], [2.233, 1.766, 9.712], [9.621, 7.134, 5.624], [8.644, 1.46, 8.509], [10.139, 5.967, 7.928], [3.02, 0.403, 5.861], [3.186, 4.303, 11.638], [9.821, 7.128, 16.973], [4.892, 5.732, 17.313], [7.106, 10.097, 10.748], [8.303, 7.281, 11.764], [1.252, 8.192, 13.671], [0.461, 9.756, 5.429], [3.945, 7.095, 17.238], [0.999, 1.764, 8.691], [3.888, 5.042, 10.38], [2.16, 6.698, 7.518], [0.915, 7.401, 9.771], [6.108, 1.917, 11.771], [4.944, 6.432, 7.055], [1.363, 0.512, 6.038], [7.71, 2.104, 9.717], [10.171, 5.52, 12.577], [7.773, 0.113, 8.283], [3.146, 0.394, 9.762], [8.379, 9.39, 6.112], [8.493, 0.96, 12.189], [7.14, 9.61, 7.169], [4.124, 10.233, 6.919], [3.674, 7.267, 7.69], [4.076, 0.377, 11.081], [10.28, 2.947, 6.519], [0.481, 4.139, 12.799], [9.214, 6.678, 13.042], [1.102, 8.728, 10.703], [7.3, 1.183, 10.99], [9.895, 2.948, 12.677], [0.056, 8.493, 7.575], [9.87, 8.713, 6.122], [4.64, 5.012, 14.21], [10.178, 9.452, 10.951], [1.131, 3.98, 14.247], [3.676, 2.795, 11.803], [1.513, 9.442, 14.704], [0.001, 7.188, 18.537], [9.252, 5.818, 6.572], [8.962, 2.128, 7.057], [8.037, 6.306, 14.067], [9.11, 1.801, 13.5], [9.746, 4.379, 5.928], [3.961, 7.389, 9.285], [6.796, 8.162, 7.833], [7.65, 5.815, 6.977], [4.055, 0.388, 8.412], [0.745, 3.134, 7.834], [2.127, 9.662, 9.87], [5.157, 6.723, 23.041], [8.583, 4.294, 20.764], [5.192, 0.632, 19.224], [8.469, 5.78, 19.222], [5.156, 2.839, 24.514], [6.894, 8.561, 20.484], [3.407, 4.135, 24.144], [1.575, 0.566, 19.099], [1.657, 2.84, 24.517], [6.908, 9.386, 24.142], [10.407, 0.356, 22.756], [6.907, 2.886, 22.56], [10.356, 1.851, 18.943], [5.16, 8.092, 24.512], [5.157, 0.032, 24.566], [1.748, 1.758, 20.829], [3.405, 2.885, 22.56], [1.471, 5.592, 18.938], [3.407, 9.386, 24.142], [1.588, 0.551, 16.95], [6.905, 4.136, 24.144], [10.294, 3.188, 20.438], [5.159, 9.652, 20.682], [2.376, 6.707, 17.06], [3.407, 0.358, 22.752], [10.478, 9.831, 18.844], [8.655, 6.722, 23.042], [10.41, 8.136, 22.556], [1.675, 9.579, 20.626], [8.635, 1.75, 20.883], [10.407, 9.383, 24.143], [1.669, 7.016, 20.607], [3.408, 5.608, 22.755], [6.791, 7.125, 19.179], [5.116, 1.747, 20.9], [1.657, 6.722, 23.04], [6.903, 1.814, 18.933], [1.557, 4.279, 20.559], [5.176, 4.264, 20.83], [8.658, 8.091, 24.513], [8.657, 0.032, 24.571], [6.922, 3.139, 20.473], [10.386, 5.933, 16.111], [4.569, 8.343, 16.445], [10.408, 2.883, 22.562], [8.673, 0.562, 19.015], [10.464, 8.42, 20.34], [3.355, 3.242, 20.533], [9.745, 8.538, 16.201], [5.158, 1.472, 23.042], [3.408, 8.135, 22.558], [1.657, 5.281, 24.567], [5.157, 5.282, 24.569], [5.262, 5.787, 19.456], [1.657, 1.472, 23.044], [8.658, 2.841, 24.517], [6.859, 4.576, 18.946], [5.064, 7.084, 21.02], [8.653, 5.281, 24.57], [6.906, 5.608, 22.754], [10.188, 4.679, 18.922], [6.911, 8.136, 22.557], [1.657, 8.09, 24.511], [6.91, 0.36, 22.754], [1.658, 0.031, 24.57], [3.427, 8.547, 20.454], [10.406, 4.136, 24.146], [3.442, 10.092, 18.805], [3.93, 7.434, 18.854], [8.81, 7.025, 20.821], [8.659, 1.473, 23.045], [10.405, 5.608, 22.756], [3.567, 4.677, 15.395], [4.52, 1.097, 13.673], [8.66, 9.557, 20.49], [8.308, 6.745, 17.343], [6.775, 9.809, 18.702], [1.802, 4.189, 17.254], [10.098, 8.006, 13.473], [3.593, 2.199, 18.783], [10.086, 0.769, 14.245], [3.448, 4.791, 19.106], [7.132, 8.884, 16.394], [1.652, 5.389, 15.518], [8.502, 9.32, 11.942], [8.763, 0.315, 16.975], [6.509, 7.194, 13.064], [5.97, 0.167, 15.741], [5.299, 7.064, 11.551], [7.228, 9.018, 13.534], [4.663, 2.228, 16.408], [3.748, 3.755, 17.252], [5.997, 1.988, 14.867], [3.562, 10.356, 15.738], [10.482, 10.396, 15.974]]}, "structure_after_r2SCAN": {"cell_angstrom": [10.5, 10.5, 30.0], "elements": "O O O O O O Si O O O O O Si Si O O Si O O Si O O Si Si O O O Si O Si Si O O O O O Si O O O Si O O Si Si Si O Si Si Si Si Si O O Si Si O O O O O Si O O Si O O O O O O O Hf O Hf Hf O Hf Hf Hf O Hf O O O O O O O Hf Hf O Hf Hf O O O O Hf O O O Hf O O O O Hf O O O O O Hf O O O Hf Hf Hf O Hf O O O Hf Hf O O O O O O O O O O Hf Hf O O O Hf O O O O O O O O O O O La Sn Sn O Sn O O O O Sn Sn La Sn", "tags": "11011101000011110100001111110101011001101010001011111001111110011000000121112121222212212121211121221121211211122111211112222122112212222121112211111111111111111111111", "positions_angstrom": [[7.883, 2.368, 14.428], [1.775, 8.512, 12.161], [5.738, 10.232, 6.541], [1.95, 7.026, 14.276], [3.636, 5.22, 12.915], [5.27, 6.613, 14.393], [6.43, 6.566, 7.77], [1.56, 4.245, 11.602], [1.25, 0.537, 7.654], [0.655, 1.933, 5.534], [3.642, 8.702, 6.98], [6.142, 5.999, 9.291], [4.576, 1.599, 12.104], [4.847, 6.378, 10.194], [10.054, 1.373, 9.322], [5.693, 3.971, 14.094], [0.728, 7.141, 8.171], [2.236, 1.779, 9.707], [9.621, 7.134, 5.624], [8.644, 1.46, 8.509], [10.139, 5.967, 7.928], [3.02, 0.403, 5.861], [3.17, 4.362, 11.646], [9.87, 7.34, 16.991], [4.944, 5.948, 17.331], [7.131, 10.164, 10.765], [8.327, 7.372, 11.775], [1.25, 8.321, 13.69], [0.461, 9.756, 5.429], [3.991, 7.305, 17.249], [0.999, 1.764, 8.691], [3.9, 5.064, 10.389], [2.16, 6.698, 7.518], [0.912, 7.425, 9.771], [6.109, 1.989, 11.746], [4.944, 6.432, 7.055], [1.363, 0.512, 6.038], [7.713, 2.144, 9.692], [10.237, 5.661, 12.598], [7.773, 0.113, 8.283], [3.154, 0.413, 9.767], [8.379, 9.39, 6.112], [8.511, 1.066, 12.182], [7.14, 9.61, 7.169], [4.124, 10.233, 6.919], [3.674, 7.267, 7.69], [4.074, 0.438, 11.098], [10.28, 2.947, 6.519], [0.491, 4.253, 12.827], [9.237, 6.781, 13.062], [1.1, 8.758, 10.696], [7.312, 1.252, 10.987], [9.882, 3.085, 12.713], [0.056, 8.493, 7.575], [9.87, 8.713, 6.122], [4.616, 5.149, 14.181], [10.183, 9.502, 10.938], [1.137, 4.115, 14.283], [3.672, 2.862, 11.83], [1.531, 9.6, 14.69], [0.057, 7.446, 18.542], [9.252, 5.818, 6.572], [8.962, 2.128, 7.057], [8.052, 6.371, 14.062], [9.097, 1.922, 13.496], [9.746, 4.379, 5.928], [3.961, 7.389, 9.285], [6.796, 8.162, 7.833], [7.65, 5.815, 6.977], [4.055, 0.388, 8.412], [0.745, 3.134, 7.834], [2.145, 9.676, 9.873], [5.215, 7.03, 23.06], [8.636, 4.576, 20.789], [5.246, 0.903, 19.241], [8.516, 6.042, 19.255], [5.214, 3.146, 24.533], [6.941, 8.836, 20.498], [3.464, 4.442, 24.163], [1.621, 0.824, 19.117], [1.715, 3.146, 24.536], [6.966, 9.693, 24.161], [10.465, 0.663, 22.775], [6.965, 3.192, 22.579], [10.413, 2.112, 18.966], [5.217, 8.398, 24.531], [5.214, 0.338, 24.585], [1.811, 2.042, 20.84], [3.463, 3.191, 22.578], [1.521, 5.853, 18.952], [3.465, 9.692, 24.161], [1.624, 0.757, 16.951], [6.962, 4.442, 24.163], [10.349, 3.466, 20.453], [5.211, 9.937, 20.696], [2.427, 6.909, 17.074], [3.465, 0.664, 22.771], [10.534, 10.088, 18.864], [8.713, 7.028, 23.061], [10.468, 8.442, 22.575], [1.73, 9.865, 20.651], [8.692, 2.038, 20.9], [10.465, 9.69, 24.162], [1.731, 7.303, 20.611], [3.466, 5.914, 22.774], [6.852, 7.388, 19.203], [5.173, 2.034, 20.912], [1.714, 7.028, 23.059], [6.962, 2.079, 18.954], [1.609, 4.562, 20.582], [5.226, 4.552, 20.865], [8.715, 8.397, 24.532], [8.714, 0.339, 24.59], [6.974, 3.41, 20.491], [10.427, 6.124, 16.155], [4.621, 8.53, 16.428], [10.466, 3.19, 22.581], [8.724, 0.827, 19.033], [10.523, 8.696, 20.36], [3.408, 3.521, 20.558], [9.793, 8.743, 16.208], [5.216, 1.779, 23.06], [3.466, 8.441, 22.576], [1.714, 5.588, 24.586], [5.214, 5.588, 24.588], [5.316, 6.055, 19.484], [1.715, 1.778, 23.063], [8.716, 3.147, 24.536], [6.908, 4.841, 18.976], [5.117, 7.376, 21.03], [8.711, 5.588, 24.589], [6.963, 5.914, 22.773], [10.239, 4.941, 18.941], [6.968, 8.442, 22.575], [1.714, 8.396, 24.53], [6.967, 0.666, 22.773], [1.716, 0.337, 24.588], [3.48, 8.826, 20.455], [10.464, 4.442, 24.165], [3.492, 10.359, 18.82], [3.995, 7.699, 18.85], [8.869, 7.309, 20.841], [8.717, 1.779, 23.064], [10.462, 5.914, 22.775], [3.591, 4.838, 15.412], [4.551, 1.214, 13.685], [8.712, 9.839, 20.509], [8.357, 6.971, 17.359], [6.83, 10.071, 18.722], [1.862, 4.39, 17.297], [10.09, 8.131, 13.504], [3.664, 2.474, 18.805], [10.049, 0.871, 14.247], [3.5, 5.057, 19.132], [7.193, 9.117, 16.432], [1.669, 5.535, 15.543], [8.529, 9.408, 11.963], [8.826, 0.533, 16.999], [6.539, 7.267, 13.056], [5.977, 0.366, 15.769], [5.332, 7.088, 11.543], [7.219, 9.102, 13.531], [4.749, 2.47, 16.462], [3.824, 4.001, 17.288], [5.99, 2.178, 14.878], [3.581, 10.517, 15.734], [10.523, 10.588, 15.986]]}, "run_times": ["melt and quench of 2 cells with the learned potential PET-MAD, 64 runs (167 atoms): 2,199 to 6,487 s each on 4 vCPUs (AMD EPYC, Intel Xeon).", "r²SCAN relaxation, 127 runs (167 atoms): 126 to 1,233 s each on 16 vCPUs (AMD EPYC, Intel Xeon).", "HSE06 single point, 4 runs (167 atoms): 661 to 1,401 s each on 16 vCPUs (AMD EPYC, Intel Xeon)."]}